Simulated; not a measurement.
{"formula": "Rb2AgVSe4", "space_group": "Fddd", "property": "effective masses", "method": {"name": "r²SCAN+rVV10 without spin–orbit coupling or phonons, as the bare bands' conductivity masses, averaged over each edge's carriers at 300 K", "program": "The DFT code and BoltzTraP2 26.3.1"}, "notes": ["A carrier's mass is the harmonic mean over directions.", "The distance to the next band is the least at one k-point, among the states within 0.1 eV of the edge.", "Coordinates of k are in the reciprocal axes of the conventional cell.", "The remaining notes are on the crystal's structure and ground state.", "r²SCAN+rVV10 puts Cu's and Ag's filled d levels too high, so such a compound's gap is typically 0.6 to 1.1 eV too narrow, and can close."], "caution": "Some of these results are doubtful; see the notes after them.", "values": {"electron_mass_mₑ": 4.6, "electron_masses_by_direction_mₑ": {"along a": 3.2, "along b": 4.3, "along c": 9.3}, "electron_density_of_states_mass_mₑ": 5.4, "effective_density_of_conduction_states_at_300_K_per_cm3": 3.2e+20, "conduction_bottom_at": "Γ", "distance_to_the_next_conduction_band_eV": 0.0, "hole_mass_mₑ": 1.2, "hole_masses_by_direction_mₑ": {"along a": 0.68, "along b": 1.5, "along c": 3.5}, "hole_density_of_states_mass_mₑ": 2.2, "effective_density_of_valence_states_at_300_K_per_cm3": 8.1e+19, "valence_top_at": "near k = (0.49, 0, 0)", "distance_to_the_next_valence_band_eV": 0.0}, "structure": {"origin_choice": 2, "cell": {"a": 5.973, "b": 13.63, "c": 23.677}, "sites": [["Rb", "16g", 0.125, 0.125, 0.4429], ["Ag", "8a", 0.125, 0.125, 0.125], ["V", "8b", 0.125, 0.125, 0.625], ["Se", "32h", 0.0843, 0.2745, 0.9327]], "relaxed_in": "r²SCAN+rVV10", "starting_structure": "a measured one from the Crystallography Open Database"}, "ground_state": {"method": "r²SCAN+rVV10", "program": "dft", "energy_above_hull_meV_per_atom": 0, "magnetic_order": "none"}, "notes_on_the_results": {"notes": ["HSE06 puts the conduction bottom near k = (0, 0, 0.79), so the electrons' masses may differ from these."], "on_the_method": {"known_error": "We have no test on bands as narrow as its electrons', whose masses depend strongly on the functional, and whose real carriers often hop as small polarons, while in our tests the holes' masses of nine semiconductors were 13% off HSE06's."}}, "run_times": {"this_property": ["r²SCAN+rVV10 single point with band energies, 5 runs (16 atoms, 20 k-points): from 10 s (bands at 37 k-points) to 42 s (bands at 320 k-points) on 16 vCPUs (AMD EPYC), summing to 2.6 min.", "r²SCAN+rVV10 single point with band energies (16 atoms, 20 k-points, bands at 1 k-point): 12 s on 4 vCPUs (AMD EPYC).", "BoltzTraP2, band interpolation and Boltzmann transport (16 atoms, 11 bands, 372 irreducible k-points): 6 s on 4 vCPUs (AMD EPYC).", "Together these used 43 vCPU-minutes."]}}